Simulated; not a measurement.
{"formula": "SiO2", "space_group": "Cmcm", "property": "lattice thermal conductivity", "of": {"temperature_K": 300}, "method": {"name": "harmonic phonons by finite displacements in r²SCAN", "program": "Our DFT code for the forces and phonopy 4.13 for the interpolation, with our own scripts for the force constants and sums", "known_error": "In our tests of r²SCAN, 11 of 136 crystals with a measured structure had an imaginary mode, and in 7 crystals whose lowest mode was at 20i to 73i cm⁻¹, VASP's lay within 9 cm⁻¹ of it."}, "notes": ["The remaining notes are on the crystal's structure and ground state.", "The gap in r²SCAN is typically 20 to 30% too narrow, by our tests."], "caution": "Some of these results are doubtful; see the notes after them.", "values": {"conductivity_W_per_m_K": null}, "structure": {"cell": {"a": 14.033, "b": 17.789, "c": 5.235}, "sites": [["Si", "4c", 0, 0.1221, 0.25], ["Si", "4c", 0, 0.7731, 0.25], ["Si", "8g", 0.2044, 0.0483, 0.25], ["Si", "8g", 0.2063, 0.7108, 0.25], ["O", "8d", 0.25, 0.25, 0], ["O", "8e", 0.2296, 0, 0], ["O", "8f", 0, 0.1743, 0.5002], ["O", "8g", 0.0923, 0.7197, 0.25], ["O", "8g", 0.0925, 0.0689, 0.25], ["O", "8g", 0.2312, 0.6229, 0.25]], "relaxed_in": "r²SCAN", "starting_structure": "a calculated one from the Materials Project"}, "ground_state": {"method": "r²SCAN", "program": "our DFT code", "energy_above_hull_meV_per_atom": 20, "magnetic_order": "none"}, "notes_on_the_results": {"notes": ["No conductivity was calculated, since the Boltzmann equation needs every phonon to be real.", "There are imaginary modes at 6 of the 6 wavevectors that were calculated. The lowest calculated mode is 78i cm⁻¹ at Γ. It has 100% of its kinetic energy on O. O moves furthest. So the crystal would distort at 0 K, unless zero-point motion prevents it. Heat can make such a structure stable, which harmonic phonons can't show.", "The remaining notes are on the crystal's structure and ground state.", "The crystal lies 20 meV per atom above another structure of this formula, a measured one (COD 9005017) in space group P3_221."]}, "run_times": {"this_property": ["Our DFT code, r²SCAN single point (36 atoms, 24 k-points): 34 s on 4 vCPUs (AMD EPYC).", "Our DFT code, r²SCAN single point, 149 runs: from 8 s (36 atoms, 24 k-points) to 35 s (72 atoms, 12 k-points) on 16 vCPUs (AMD EPYC), summing to 51 min.", "Our DFT code, r²SCAN DFPT permittivity and Born charges with their ground state (36 atoms, 16 k-points, further k-points of its own for the field's response): 26 s on 16 vCPUs (AMD EPYC).", "phonopy, phonon spectrum and thermal properties from given force constants (36 atoms): 7 s on 4 vCPUs (AMD EPYC).", "phonopy, phonon density of states from given force constants (36 atoms): 3 s on 4 vCPUs (AMD EPYC).", "Together these used 14 vCPU-hours."]}}